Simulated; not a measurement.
{"formula": "ZnAlAsS", "space_group": "R3m", "property": "spin–orbit splittings at the band edges", "method": {"name": "r²SCAN with spin–orbit coupling", "program": "dft", "known_error": "In our tests on 11 semiconductors with no atom heavier than tellurium, r²SCAN's split-off energies were typically 5% under the measured ones (in Carrier and Wei, arXiv:cond-mat/0403409), while its gaps are usually too narrow, and its spin splittings have had only one test against measurement (Sakano et al., arXiv:1205.3005)."}, "notes": ["The bands, and so the gap, were made self-consistent with spin–orbit coupling, with no atom moved.", "The remaining notes are on the crystal's structure and ground state.", "The gap in r²SCAN is typically 20 to 30% too narrow, by our tests."], "structure": {"cell": {"a": 3.932, "c": 19.067}, "sites": [["Zn", "3a", 0, 0, 0], ["Al", "3a", 0, 0, 0.4972], ["As", "3a", 0, 0, 0.8733], ["S", "3a", 0, 0, 0.3762]], "relaxed_in": "r²SCAN", "starting_structure": "a calculated one from the Alexandria database"}, "values": {"r²SCAN_gap_without_the_coupling_eV": 1.82, "r²SCAN_gap_with_the_coupling_eV": 1.73, "valence_top_at": "Γ", "conduction_bottom_at": "Γ", "valence_spin_splitting_meV": 0, "valence_spin_splitting_coefficient_α_eV_Å": "under 0.05", "conduction_spin_splitting_meV": 0, "conduction_spin_splitting_coefficient_α_eV_Å": "under 0.05"}, "ground_state": {"method": "r²SCAN", "program": "dft", "energy_above_hull_meV_per_atom": 3, "magnetic_order": "none"}, "notes_on_the_results": {"notes": ["Without the coupling, neither edge is a threefold level that lies clear of the other bands, so no split-off energy is given.", "Spins at the valence edge: the band's two branches lie within 1 meV of each other. Near Γ they have no splitting that is linear in k, or one with a coefficient under 0.05 eV Å.", "Spins at the conduction edge: the band's two branches lie within 1 meV of each other. Near Γ they have no splitting that is linear in k, or one with a coefficient under 0.05 eV Å."]}, "run_times": {"this_property": ["r²SCAN+SOC single point with band energies (4 atoms, 108 k-points, with a search for the band edges): 23 s on 4 vCPUs (AMD EPYC)."]}}